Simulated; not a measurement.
{"formula": "Li2AgRhCl6", "space_group": "R3", "property": "spin–orbit splittings at the band edges", "method": {"name": "r²SCAN with spin–orbit coupling", "program": "dft", "known_error": "In our tests on 11 semiconductors with no atom heavier than tellurium, r²SCAN's split-off energies were typically 5% under the measured ones (in Carrier and Wei, arXiv:cond-mat/0403409), while its gaps are usually too narrow, and its spin splittings have had only one test against measurement (Sakano et al., arXiv:1205.3005)."}, "notes": ["The bands, and so the gap, were made self-consistent with spin–orbit coupling, with no atom moved.", "Coordinates of k are in the reciprocal axes of the conventional cell.", "The remaining notes are on the crystal's structure and ground state.", "r²SCAN puts Cu's and Ag's filled d levels too high, so such a compound's gap is typically 1 to 2 eV too narrow, and can close."], "values": {"r²SCAN_gap_without_the_coupling_eV": 1.76, "r²SCAN_gap_with_the_coupling_eV": 1.72, "valence_top_at": "near k = (0.46, −0.21, 0.79)", "conduction_bottom_at": "near k = (0.42, −0.33, 1)", "valence_spin_splitting_meV": 70, "conduction_spin_splitting_meV": 1}, "structure": {"cell": {"a": 6.321, "c": 17.457}, "sites": [["Li", "3a", 0, 0, 0], ["Li", "3a", 0, 0, 0.4828], ["Ag", "3a", 0, 0, 0.1881], ["Rh", "3a", 0, 0, 0.6744], ["Cl", "9b", 0.0116, 0.3181, 0.7503], ["Cl", "9b", 0.0181, 0.7126, 0.5933]], "relaxed_in": "r²SCAN", "starting_structure": "a calculated one from the Alexandria database"}, "ground_state": {"method": "r²SCAN", "program": "dft", "energy_above_hull_meV_per_atom": 23, "magnetic_order": "none"}, "notes_on_the_results": {"notes": ["Without the coupling, neither edge is a threefold level that lies clear of the other bands, so no split-off energy is given.", "Spins at the valence edge: the band's two branches lie 70 meV apart. The edge is a valley away from the k-points at which time reversal makes them meet, so it has no linear coefficient. Of such points the band comes nearest to the edge at the zone-boundary point k = (0, 0.5, 1), 45 meV lower, near which its branches part by 2αk, with α of 0.14 eV Å roughly along [2 1 0], 0.10 along [3 2 −3], and next to nothing at right angles to both.", "Spins at the conduction edge: the band's two branches lie 1.5 meV apart. The edge lies 0.166 Å⁻¹ from the zone-boundary point k = (0, 0.5, 1), where time reversal makes them meet, and 6.7 meV lower than the band there. That is more than the splitting, so the edge has been moved by something else, and no linear coefficient describes it."]}, "run_times": {"this_property": ["r²SCAN+SOC single point with band energies (10 atoms, 4×4×4 k-mesh, with a search for the band edges over many further k-points): 20 s on 16 vCPUs (Intel Xeon)."]}}